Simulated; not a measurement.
{"subject": "A step of wet etching: the Si–Si bond of Si(SiH₃)(OH)₂–SiH₃, attacked in water by H₂O₂, as an oxidant, with 2 further water molecules", "context": "The cluster is a free molecule that stands for one site of silicon, with no lattice to hold it. The etchant is met in peroxide baths. Clusters and etchants are crossed systematically, so this needn't be a workable etch, and one step's rate isn't a film's etch rate.", "cluster_smiles": "O[Si:1](O)([SiH3])[SiH3:2]", "etchant_smiles": "[OH:3][OH:4]", "numbered_atoms": "1 is the centre, 2 leaves it, and 3 or an atom like it attacks, and parts from 4. Protons on N, O, S and halogens are free to move, so the names are of the starting forms.", "total_charge": 0, "method": {"search": "A learned potential (OrbMol-v2), with a correction for the solvent that we fitted to DFT, searched at random for the complexes, intermediates and saddles, with protons passing directly or by way of the other molecules. It kept only paths on which the named etchant breaks the named bond, though a water may bind the centre too, and which leave the cluster's other bonds whole. So an attack by another of the molecules, on another bond or on a capping group may be faster. Most of that search ran on a quicker network that we taught to copy the potential, which then refined the lowest. All structures are closed shells, so no path by way of radicals, or of the solid's own electrons and holes, was searched.", "structures_and_vibrations": "B3LYP-D4 in PySCF, in a C-PCM continuum of water with SMD's radii (but at least 2 Å for metals), then converged the lowest candidates, followed each saddle downhill to both its ends by relaxations in short steps, and gave the vibrations, by differences of its forces. Its basis is def2-SVP on H to F, and def2-TZVP on heavier atoms without the main groups' f functions, with diffuse functions on N, chalcogens and halogens. Every structure, vibration and energy here is from DFT or beyond. ", "energies": "Final energies are single points by PySCF, in the def2-TZVPD basis with density fitting, in SMD's continuum of water at 25 °C, with SMD18's radii for Br and I and at least 2 Å for each metal. Elements past Kr have def2's scalar-relativistic core potentials, and there is no other relativity, no spin–orbit coupling and no counterpoise correction. The second continuum is C-PCM, with 1.2 times the van der Waals radii (1.32 Å for H, and at least 2.4 Å for metals) and no surface tensions. The values in a vacuum are on the same structures. There most ions with two or more negative charges don't bind their last electrons, which only the basis holds in. CCSD(T) is a composite estimate of its basis limit in a vacuum, with ωB97M-V's solvation energy added: Hartree–Fock in quadruple zeta, MP2's correlation extrapolated from triple and quadruple zeta (both by PySCF), and Psi4's DLPNO-CCSD(T) less its local MP2 in triple zeta, with its normal cut-offs, but for a tight one on pairs and looser ones on triples. The bases are jun-cc-pV(n+d)Z for H, B to F and Al to Cl, cc-pwCVnZ for the d block, and aug-cc-pwCVnZ less its highest diffuse shell for the heavier p block, with core potentials from Cu on. The d block's outer cores and the heavier p block's d shells are correlated, and other cores are frozen. On 14 small reactions of ours, the local approximation was 0.014 eV (0.6% of their mean size) from canonical CCSD(T) on average, and at most 0.04 eV (3%), and bound every complex a little too weakly.", "charges_and_bond_orders": "Charges, Wiberg's bond orders (both in intrinsic atomic orbitals) and frontier levels are ωB97M-V's in SMD. Atoms are numbered by their lines in that point's own structure, and angles are in degrees.", "free_energies": "A free energy adds to each method's energy the zero-point and thermal terms of a rigid rotor and harmonic oscillator, with Grimme's free-rotor entropy for soft modes, at 1 mol/L. Each state is the lowest arrangement that was found for it, with no symmetry number or entropy of conformers, so values are for one bond. Changes of conformer and of hydrogen bonds, the moves of protons away from an intermediate's centre or within the reactants' and products' complexes, and a metal's uptake of water are all taken to be fast.", "barriers_and_rates": "The barrier is the largest rise in free energy along the path, from the separate reactants, their complex, or any intermediate that is reached before that rise's top. B3LYP-D4, with estimated thermal terms, judges which minima off the path are so reached. But where such a minimum seemed deep enough to raise the barrier, and its way in lay within about 30 kJ/mol of that top, ωB97M-V at 25 °C settles it for all methods. Every method's barrier is along the path that is lowest by ωB97M-V, which needn't be its own lowest. Rates are Eyring's, with no tunnelling or recrossing. The continuum is that of pure water at 25 °C at every temperature, which is a rough stand-in for a hot or concentrated bath, and its own entropy is counted in the energy. Bringing molecules together costs a gas's entropy here, so a barrier from the separate reactants probably grows too fast with temperature, by roughly 15 kJ/mol in 100 K, and these rates give no reliable activation energy."}, "known_errors": "These calculations missed their check against measurements, in every method. On 31 measured rates of molecules in water, ωB97M-V's barriers are 13 kJ/mol (17%) off on average, which is over a hundredfold in rate. It orders 49 of 53 clearly different pairs of molecules' rates rightly, but its differences are about as far off as the measured ones are large. Against 19 etch rates of Si, Ge and their compounds, each taken as one site's barrier, it's 27 kJ/mol (30%) off, and orders only 16 of 21 clear pairs rightly, so it doesn't predict selectivities. Its 22 activation energies are 30 kJ/mol (51%) too low on average. No molecule tested an oxidation, fluoride's attack on Si, or any bond of Si or Ge but Si–O, and nothing tested HfO₂, ZrO₂, a low-k film or any III–V compound but AlN. For Si–Si and Si–H bonds, ωB97M-V's barriers are 4 kJ/mol (5%) off on average against five etch rates of silicon, in baths with no oxidant. In our oxidations by peroxides, ωB97M-V is on average 14 kJ/mol (about 12% of the barrier) above CCSD(T) at 100 highest saddles whose O–O is over 1.7 Å, by up to 49, but on average level with it at 292 shorter ones. So a barrier with a long O–O is probably too high, and its choice between two mechanisms with unlike O–O lengths is unreliable. The products' complex is the lowest oxidised form that was found, which may lie further steps beyond the last saddle. In our own tests, three new searches in place of the one, with an earlier and less thorough way of following them up, moved 102 barriers by 4 kJ/mol (6%) on average, 13 of them by over 10, and by at most 26. Converging and vibrating the structures again in a triple-zeta basis on every atom moved 21 smaller cases' barriers by 1.2 kJ/mol (1.4%) on average, and by at most 4. The forces leave out the grid's response. Adding it, on a finer grid, moved 34 structures' free energies by 0.3 kJ/mol on average (0.4% of a typical barrier), and by at most 3.", "separate_reactants": {"about": "The zero of every level is the cluster alone at 1 mol/L, and the etchant together with its waters at 1 mol/L, each in the continuum. The etchant's waters are arranged as in a further search, for forms with fewer hydrogen bonds, whose softer vibrations lower the free energy. ", "cluster": {"centre": "Si2", "centre's_charge": 1.08, "centre's_neighbours": [{"atoms": "Si2–Si5", "group": "SiH₃, which leaves", "length_ang": 2.353, "bond_order": 0.93, "charge": 0.33}, {"atoms": "Si2–O1", "group": "OH", "length_ang": 1.664, "bond_order": 0.75, "charge": -0.91, "hydrogen_bonds_accepted": 0, "angle_from_the_leaving_atom": 111}, {"atoms": "Si2–O3", "group": "OH", "length_ang": 1.664, "bond_order": 0.75, "charge": -0.91, "hydrogen_bonds_accepted": 0, "angle_from_the_leaving_atom": 104}, {"atoms": "Si2–Si4", "group": "SiH₃", "length_ang": 2.353, "bond_order": 0.93, "charge": 0.33, "angle_from_the_leaving_atom": 115}], "highest_filled_eV": -9.265, "lowest_empty_eV": 0.773}, "etchant_with_its_waters": {"molecules": "H₂O₂ + 2 H₂O", "highest_filled_eV": -10.592, "imaginary_modes_counted_as_real_per_cm": ["34i"]}}, "mechanism": "oxidation in several steps", "lowest_path_found": [{"point": "the reactants' complex", "molecules": "Si₃H₈O₂ + H₂O₂ + 2 H₂O", "free_energy_at_25_C_kJ_per_mol": {"ωB97M-V": 25.0, "PBE0-D3(BJ)": 20.5, "r²SCAN-D4": 17.9, "LC-ωPBE-D3(BJ)": 28.0, "CCSD(T)": 27.2, "ωB97M-V in C-PCM": 24.8}, "energy_without_thermal_terms_by_ωB97M-V_kJ_per_mol": -41.2, "centre": "Si2", "centre's_charge": 1.06, "centre's_neighbours": [{"atoms": "Si2–Si5", "group": "SiH₃, which leaves", "length_ang": 2.356, "bond_order": 0.93, "charge": 0.32}, {"atoms": "Si2–O1", "group": "OH", "length_ang": 1.655, "bond_order": 0.78, "charge": -0.92, "hydrogen_bonds_accepted": 0, "angle_from_the_leaving_atom": 111}, {"atoms": "Si2–O3", "group": "OH", "length_ang": 1.666, "bond_order": 0.74, "charge": -0.89, "hydrogen_bonds_accepted": 1, "angle_from_the_leaving_atom": 104}, {"atoms": "Si2–Si4", "group": "SiH₃", "length_ang": 2.354, "bond_order": 0.93, "charge": 0.34, "angle_from_the_leaving_atom": 115}]}, {"point": "saddle 1", "what": "Between the two ends of its descents, Si2–O7 forms, H19 moves from O7 to O8 and H20 moves from O8 to O9.", "unstable_mode_per_cm": "508i", "that_mode_mostly_changes": ["O8–H20", "O9–H20"], "free_energy_at_25_C_kJ_per_mol": {"ωB97M-V": 85.1, "PBE0-D3(BJ)": 79.5, "r²SCAN-D4": 63.9, "LC-ωPBE-D3(BJ)": 88.9, "CCSD(T)": 97.7, "ωB97M-V in C-PCM": 92.5}, "energy_without_thermal_terms_by_ωB97M-V_kJ_per_mol": 19.9, "note": "By ωB97M-V, with the thermal terms, it lies under a neighbouring minimum, and so is no barrier from that side.", "centre": "Si2", "centre's_charge": 1.11, "centre's_neighbours": [{"atoms": "Si2–Si5", "group": "SiH₃, which leaves", "length_ang": 2.363, "bond_order": 0.9, "charge": 0.29}, {"atoms": "Si2–O1", "group": "OH", "length_ang": 1.724, "bond_order": 0.64, "charge": -0.84, "hydrogen_bonds_accepted": 1, "angle_from_the_leaving_atom": 116}, {"atoms": "Si2–O3", "group": "OH", "length_ang": 1.77, "bond_order": 0.55, "charge": -0.96, "hydrogen_bonds_accepted": 0, "angle_from_the_leaving_atom": 95}, {"atoms": "Si2–Si4", "group": "SiH₃", "length_ang": 2.373, "bond_order": 0.88, "charge": 0.28, "angle_from_the_leaving_atom": 123}, {"atoms": "Si2–O7", "group": "O(O)", "length_ang": 1.875, "bond_order": 0.46, "charge": -0.52, "hydrogen_bonds_accepted": 1, "angle_from_the_leaving_atom": 91}], "other_changing_bonds": [{"atoms": "O7–H19", "length_ang": 1.569, "bond_order": 0.17}, {"atoms": "O8–H19", "length_ang": 1.022, "bond_order": 0.67}, {"atoms": "O8–H20", "length_ang": 1.241, "bond_order": 0.39}, {"atoms": "O9–H20", "length_ang": 1.179, "bond_order": 0.45}]}, {"point": "intermediate 1", "what": "an adduct", "molecules": "Si₃H₉O₄⁻ + H₃O⁺ + H₂O", "free_energy_at_25_C_kJ_per_mol": {"ωB97M-V": 88.1, "PBE0-D3(BJ)": 84.2, "r²SCAN-D4": 69.2, "LC-ωPBE-D3(BJ)": 93.3, "CCSD(T)": 99.5, "ωB97M-V in C-PCM": 97.7}, "energy_without_thermal_terms_by_ωB97M-V_kJ_per_mol": 17.9, "centre": "Si2", "centre's_charge": 1.11, "centre's_neighbours": [{"atoms": "Si2–Si5", "group": "SiH₃, which leaves", "length_ang": 2.363, "bond_order": 0.9, "charge": 0.29}, {"atoms": "Si2–O1", "group": "OH", "length_ang": 1.733, "bond_order": 0.62, "charge": -0.82, "hydrogen_bonds_accepted": 1, "angle_from_the_leaving_atom": 116}, {"atoms": "Si2–O3", "group": "OH", "length_ang": 1.772, "bond_order": 0.54, "charge": -0.96, "hydrogen_bonds_accepted": 0, "angle_from_the_leaving_atom": 95}, {"atoms": "Si2–Si4", "group": "SiH₃", "length_ang": 2.373, "bond_order": 0.87, "charge": 0.28, "angle_from_the_leaving_atom": 124}, {"atoms": "Si2–O7", "group": "O(O)", "length_ang": 1.852, "bond_order": 0.48, "charge": -0.53, "hydrogen_bonds_accepted": 1, "angle_from_the_leaving_atom": 92}]}, {"point": "saddle 2", "what": "Between the two ends of its descents, H10 moves from O8 to O1.", "unstable_mode_per_cm": "522i", "that_mode_mostly_changes": ["O1–H10", "O8–H10"], "free_energy_at_25_C_kJ_per_mol": {"ωB97M-V": 81.8, "PBE0-D3(BJ)": 77.9, "r²SCAN-D4": 63.6, "LC-ωPBE-D3(BJ)": 86.5, "CCSD(T)": 93.1, "ωB97M-V in C-PCM": 85.1}, "energy_without_thermal_terms_by_ωB97M-V_kJ_per_mol": 18.7, "note": "By ωB97M-V, with the thermal terms, it lies under a neighbouring minimum, and so is no barrier from that side.", "centre": "Si2", "centre's_charge": 1.1, "centre's_neighbours": [{"atoms": "Si2–Si5", "group": "SiH₃, which leaves", "length_ang": 2.372, "bond_order": 0.88, "charge": 0.31}, {"atoms": "Si2–O1", "group": "OH", "length_ang": 1.773, "bond_order": 0.56, "charge": -0.76, "hydrogen_bonds_accepted": 1, "angle_from_the_leaving_atom": 120}, {"atoms": "Si2–O3", "group": "OH", "length_ang": 1.776, "bond_order": 0.55, "charge": -0.9, "hydrogen_bonds_accepted": 1, "angle_from_the_leaving_atom": 92}, {"atoms": "Si2–Si4", "group": "SiH₃", "length_ang": 2.361, "bond_order": 0.9, "charge": 0.3, "angle_from_the_leaving_atom": 125}, {"atoms": "Si2–O7", "group": "O(O)", "length_ang": 1.811, "bond_order": 0.52, "charge": -0.58, "hydrogen_bonds_accepted": 0, "angle_from_the_leaving_atom": 84}], "other_changing_bonds": [{"atoms": "O1–H10", "length_ang": 1.213, "bond_order": 0.41}, {"atoms": "O8–H10", "length_ang": 1.203, "bond_order": 0.42}]}, {"point": "intermediate 2", "what": "an adduct", "molecules": "Si₃H₁₀O₄ + 2 H₂O", "free_energy_at_25_C_kJ_per_mol": {"ωB97M-V": 45.6, "PBE0-D3(BJ)": 50.4, "r²SCAN-D4": 42.7, "LC-ωPBE-D3(BJ)": 52.4, "CCSD(T)": 53.0, "ωB97M-V in C-PCM": 48.7}, "energy_without_thermal_terms_by_ωB97M-V_kJ_per_mol": -10.4, "centre": "Si2", "centre's_charge": 1.06, "centre's_neighbours": [{"atoms": "Si2–Si5", "group": "SiH₃, which leaves", "length_ang": 2.356, "bond_order": 0.91, "charge": 0.34}, {"atoms": "Si2–O1", "group": "OH₂", "length_ang": 2.185, "bond_order": 0.24, "charge": -0.75, "hydrogen_bonds_accepted": 0, "angle_from_the_leaving_atom": 82}, {"atoms": "Si2–O3", "group": "OH", "length_ang": 1.679, "bond_order": 0.72, "charge": -0.91, "hydrogen_bonds_accepted": 0, "angle_from_the_leaving_atom": 119}, {"atoms": "Si2–Si4", "group": "SiH₃", "length_ang": 2.351, "bond_order": 0.92, "charge": 0.32, "angle_from_the_leaving_atom": 122}, {"atoms": "Si2–O7", "group": "O(O)", "length_ang": 1.757, "bond_order": 0.59, "charge": -0.56, "hydrogen_bonds_accepted": 0, "angle_from_the_leaving_atom": 91}]}, {"point": "saddle 3", "what": "Between the two ends of its descents, Si5–O7 forms, Si2–Si5 breaks, O6–O7 breaks and H19 moves from O1 to O6.", "unstable_mode_per_cm": "401i", "that_mode_mostly_changes": ["O6–O7", "Si5–O7"], "free_energy_at_25_C_kJ_per_mol": {"ωB97M-V": 91.8, "PBE0-D3(BJ)": 76.0, "r²SCAN-D4": 45.5, "LC-ωPBE-D3(BJ)": 110.1, "CCSD(T)": 87.9, "ωB97M-V in C-PCM": 89.7}, "energy_without_thermal_terms_by_ωB97M-V_kJ_per_mol": 26.4, "centre": "Si2", "centre's_charge": 1.19, "centre's_neighbours": [{"atoms": "Si2–Si5", "group": "SiH₃, which leaves", "length_ang": 2.464, "bond_order": 0.69, "charge": 0.29}, {"atoms": "Si2–O1", "group": "OH₂", "length_ang": 1.85, "bond_order": 0.42, "charge": -0.72, "hydrogen_bonds_accepted": 0, "angle_from_the_leaving_atom": 160}, {"atoms": "Si2–O3", "group": "OH", "length_ang": 1.693, "bond_order": 0.67, "charge": -0.87, "hydrogen_bonds_accepted": 1, "angle_from_the_leaving_atom": 98}, {"atoms": "Si2–Si4", "group": "SiH₃", "length_ang": 2.355, "bond_order": 0.89, "charge": 0.28, "angle_from_the_leaving_atom": 98}, {"atoms": "Si2–O7", "group": "O(O)", "length_ang": 1.704, "bond_order": 0.69, "charge": -0.57, "hydrogen_bonds_accepted": 0, "angle_from_the_leaving_atom": 73}], "other_changing_bonds": [{"atoms": "Si5–O7", "length_ang": 2.541, "bond_order": 0.14}, {"atoms": "O6–O7", "length_ang": 1.616, "bond_order": 0.81}]}, {"point": "the products' complex", "molecules": "Si₃H₈O₃ + 3 H₂O", "free_energy_at_25_C_kJ_per_mol": {"ωB97M-V": -524.9, "PBE0-D3(BJ)": -503.9, "r²SCAN-D4": -519.9, "LC-ωPBE-D3(BJ)": -512.8, "CCSD(T)": -531.3, "ωB97M-V in C-PCM": -532.5}, "energy_without_thermal_terms_by_ωB97M-V_kJ_per_mol": -591.8, "centre": "Si2", "centre's_charge": 1.53, "centre's_neighbours": [{"atoms": "Si2–Si5", "group": "SiH₃(O), which leaves", "length_ang": 3.177, "bond_order": 0, "charge": 1.04}, {"atoms": "Si2–O1", "group": "OH", "length_ang": 1.63, "bond_order": 0.81, "charge": -0.93, "hydrogen_bonds_accepted": 0}, {"atoms": "Si2–O3", "group": "OH", "length_ang": 1.664, "bond_order": 0.7, "charge": -0.88, "hydrogen_bonds_accepted": 1}, {"atoms": "Si2–Si4", "group": "SiH₃", "length_ang": 2.339, "bond_order": 0.91, "charge": 0.32}, {"atoms": "Si2–O6", "group": "O(Si)", "length_ang": 1.633, "bond_order": 0.72, "charge": -1.01, "hydrogen_bonds_accepted": 0}]}], "barrier": {"at_25_C_kJ_per_mol": {"ωB97M-V": 91.8, "PBE0-D3(BJ)": 84.2, "r²SCAN-D4": 69.2, "LC-ωPBE-D3(BJ)": 110.1, "CCSD(T)": 99.5, "ωB97M-V in C-PCM": 97.7}, "range_over_the_methods_kJ_per_mol": 40.9, "that_range_as_percent_of_ωB97M-V's_barrier": 45, "by_ωB97M-V_it_runs": "from the separate reactants to saddle 3", "its_parts_by_ωB97M-V_kJ_per_mol": {"energy_in_a_vacuum": -22.8, "the_continuum": 49.2, "zero_point_energy": 7.1, "thermal_enthalpy": -5.4, "minus_T_times_entropy": 63.6}, "the_same_rise_by_the_structures'_B3LYP-D4_kJ_per_mol": 81.7}, "rates": [{"celsius": 25, "barrier_by_ωB97M-V_kJ_per_mol": 91.8, "log10_of_the_rate_per_second_with_1_mol_per_L_of_etchant": {"ωB97M-V": -3.3, "PBE0-D3(BJ)": -2.0, "r²SCAN-D4": 0.7, "LC-ωPBE-D3(BJ)": -6.5, "CCSD(T)": -4.6, "ωB97M-V in C-PCM": -4.3}, "log10_of_the_dilute_rate_constant_from_the_separate_reactants_by_ωB97M-V_L_per_mol_s": -3.3}, {"celsius": 80, "barrier_by_ωB97M-V_kJ_per_mol": 103.4, "log10_of_the_rate_per_second_with_1_mol_per_L_of_etchant": {"ωB97M-V": -2.4, "PBE0-D3(BJ)": -1.4, "r²SCAN-D4": 0.9, "LC-ωPBE-D3(BJ)": -5.1, "CCSD(T)": -3.6, "ωB97M-V in C-PCM": -3.4}}], "net_reaction": {"about": "That bond's reaction with the neutral reagent, between separate molecules in the continuum with no explicit water, each at 1 mol/L but for water, which is pure. The path's own products may differ from these, as by taking up water. Against eight measured equilibria, ωB97M-V's net reactions are 28 kJ/mol (109%) too favourable for the four in which HF replaces a borate's OH, and 6 (47%) off on average for the rest.", "smiles": "OO + O[Si](O)([SiH3])[SiH3] >> O + O[Si](O)([SiH3])O[SiH3]", "free_energy_at_25_C_kJ_per_mol": {"ωB97M-V": -546.1, "PBE0-D3(BJ)": -519.1, "r²SCAN-D4": -534.9, "LC-ωPBE-D3(BJ)": -534.3, "CCSD(T)": -556.0, "ωB97M-V in C-PCM": -548.6}, "energy_without_thermal_terms_by_ωB97M-V_kJ_per_mol": -561.4}, "other_saddles_or_held_points": {"about": "These are the structures' own B3LYP-D4 energies, with no thermal terms, above the reactants' complex. None is on the paths above.", "list": [{"between": ["the products' complex", "a side reaction's product"], "is_a_saddle": true, "energy_kJ_per_mol": 72.4, "changing_bonds_ang": ["O–Si 1.87", "Si–Si 2.46", "Si–O 2.55", "O–O 1.63"]}, {"between": ["the reactants' complex", "the products' complex"], "is_a_saddle": true, "energy_kJ_per_mol": 84.0, "changing_bonds_ang": ["Si–Si 2.47", "Si–O 2.53", "O–O 1.65", "O–H 1.52", "O–H 1.03", "O–H 1.08", "O–H 1.40"]}, {"between": ["the reactants' complex", "intermediate 2"], "is_a_saddle": true, "energy_kJ_per_mol": 100.6, "changing_bonds_ang": ["O–H 1.29", "Si–O 2.04", "O–H 1.51", "O–H 1.04", "O–H 1.14"]}]}, "starts_in_the_search": 9262, "series": ["Si–SiH₃, with OH or SiH₃ on the centre, in which what changes is the number of SiH₃ groups on the centre", "Si(SiH₃)–SiH₃, with H or OH on the centre, in which what changes is the number of OH groups on the centre", "Si(SiH₃)–SiH₃, with OH or F on the centre, in which what changes is the number of F groups on the centre", "M(OH)₂ with two M′H₃ groups, one of which leaves, in which what changes is the elements M and M′", "Si(SiH₃)(OH)₂–SiH₃ with each etchant"], "structures_ang": {"the separate cluster": ["O -1.272 -1.494 0.429", "Si -0.250 -0.180 0.429", "O -0.117 0.490 1.946", "Si -1.259 1.321 -1.077", "Si 1.951 -0.820 -0.104", "H -1.014 -2.288 0.924", "H -0.899 0.903 2.347", "H -2.605 1.724 -0.587", "H -0.422 2.542 -1.217", "H -1.409 0.693 -2.417", "H 2.867 0.349 -0.034", "H 1.998 -1.378 -1.482", "H 2.433 -1.861 0.844"], "the reactants' complex": ["O 1.319 -0.765 -0.095", "Si 0.472 0.088 1.042", "O -1.161 0.063 0.711", "Si 0.927 -0.997 3.082", "Si 1.040 2.374 0.995", "O -1.754 -0.177 -2.448", "O -1.981 1.048 -1.722", "O 0.949 0.052 -2.689", "O -2.308 -2.068 -0.444", "H 1.252 -0.474 -1.037", "H -2.136 -1.563 -1.271", "H 0.470 -2.413 3.034", "H 2.385 -0.982 3.376", "H 0.219 -0.313 4.197", "H 0.210 3.155 1.950", "H 2.470 2.557 1.362", "H 0.833 2.927 -0.372", "H 1.401 -0.468 -3.372", "H -1.722 0.800 -0.797", "H 1.221 0.972 -2.847", "H -1.755 -2.862 -0.512", "H -1.575 -0.815 0.489", "H -0.778 -0.138 -2.632"], "saddle 1": ["O 0.328 0.101 -1.507", "Si -0.239 0.934 -0.108", "O 0.468 2.428 -0.741", "Si 1.083 1.011 1.860", "Si -2.470 1.709 -0.176", "O -1.770 -1.385 -0.350", "O -0.795 -0.740 0.528", "O 0.847 -2.708 0.756", "O 1.790 -2.026 -1.356", "H 0.649 0.705 -2.195", "H 0.256 3.224 -0.231", "H 0.850 -0.033 2.898", "H 0.894 2.331 2.529", "H 2.528 0.934 1.492", "H -2.531 3.153 0.203", "H -3.037 1.636 -1.556", "H -3.424 0.999 0.723", "H -1.274 -1.470 -1.186", "H 0.185 -1.932 0.810", "H 1.398 -2.438 -0.323", "H 1.476 -2.601 1.489", "H 1.553 -2.650 -2.063", "H 1.231 -1.184 -1.496"], "intermediate 1": ["O 0.389 0.126 -1.486", "Si -0.231 0.941 -0.087", "O 0.480 2.440 -0.710", "Si 1.069 1.028 1.897", "Si -2.464 1.700 -0.225", "O -1.747 -1.375 -0.322", "O -0.763 -0.719 0.539", "O 0.906 -2.750 0.820", "O 1.658 -2.034 -1.442", "H 0.754 0.735 -2.146", "H 0.248 3.234 -0.207", "H 0.814 0.002 2.947", "H 0.894 2.360 2.549", "H 2.516 0.928 1.541", "H -2.547 3.147 0.139", "H -2.991 1.610 -1.620", "H -3.437 0.991 0.654", "H -1.229 -1.584 -1.121", "H 0.264 -1.982 0.883", "H 1.413 -2.427 -0.487", "H 1.571 -2.606 1.511", "H 1.308 -2.638 -2.120", "H 1.126 -1.126 -1.506"], "saddle 2": ["O 0.977 0.043 1.184", "Si -0.649 0.087 0.479", "O -0.074 1.254 -0.730", "Si -1.066 -1.507 -1.213", "Si -2.257 1.608 1.331", "O -0.582 -2.317 1.771", "O -1.224 -0.992 1.815", "O 3.037 0.071 -0.076", "O 1.985 0.707 -2.356", "H 2.019 0.078 0.564", "H 0.207 2.117 -0.385", "H 0.164 -2.270 -1.578", "H -1.533 -0.861 -2.473", "H -2.103 -2.509 -0.839", "H -2.842 1.307 2.667", "H -3.397 1.693 0.371", "H -1.674 2.981 1.406", "H -1.353 -2.907 1.715", "H 1.075 -0.527 1.964", "H 3.612 0.796 0.222", "H 2.752 0.291 -1.028", "H 1.792 -0.045 -2.938", "H 1.135 0.903 -1.872"], "intermediate 2": ["O 0.629 1.141 -0.379", "Si -0.831 -0.478 -0.533", "O -0.194 -0.527 -2.086", "Si 0.474 -1.552 1.100", "Si -2.336 1.252 0.012", "O -1.658 -2.934 -1.128", "O -2.154 -1.619 -0.720", "O 3.058 0.443 -1.363", "O 1.142 2.269 2.036", "H 0.554 3.020 2.215", "H -0.619 -1.180 -2.662", "H 0.600 -0.683 2.303", "H 1.852 -1.808 0.596", "H -0.095 -2.851 1.555", "H -3.726 0.775 0.242", "H -2.374 2.250 -1.093", "H -1.890 1.957 1.243", "H -1.938 -3.492 -0.380", "H 1.515 0.913 -0.765", "H 3.061 0.408 -2.333", "H 3.200 -0.477 -1.088", "H 0.805 1.557 0.505", "H 0.922 1.618 2.722"], "saddle 3": ["O 0.918 -0.747 1.009", "Si -0.616 0.105 0.422", "O 0.270 1.547 0.452", "Si -0.728 -0.883 -1.713", "Si -2.880 1.078 0.462", "O -0.800 -1.938 2.398", "O -1.483 -0.668 1.669", "O 3.037 -0.900 -0.380", "O 2.748 1.749 -0.786", "H 1.769 -0.884 0.441", "H -0.225 2.350 0.230", "H -1.436 -2.192 -1.629", "H 0.607 -1.125 -2.328", "H -1.506 -0.015 -2.639", "H -3.386 1.582 1.769", "H -3.886 0.116 -0.070", "H -2.899 2.255 -0.465", "H -1.347 -2.645 2.008", "H 0.668 -1.539 1.548", "H 3.068 0.065 -0.619", "H 2.887 -1.369 -1.216", "H 1.882 1.760 -0.313", "H 3.338 2.300 -0.249"], "the products' complex": ["O 0.714 0.640 1.763", "Si 0.073 1.299 0.418", "O -1.569 1.050 0.328", "Si 0.617 3.573 0.399", "Si 1.693 -0.349 -1.762", "O 0.595 0.559 -0.940", "O 0.492 -1.977 2.135", "O -2.424 -1.222 -1.013", "O -0.407 -2.904 -0.246", "H 0.621 -0.346 1.929", "H -2.130 1.355 1.058", "H 2.093 3.750 0.419", "H 0.040 4.261 1.585", "H 0.079 4.217 -0.829", "H 2.641 0.553 -2.460", "H 2.442 -1.221 -0.827", "H 0.973 -1.172 -2.759", "H -2.396 -1.020 -1.960", "H -0.175 -2.188 2.806", "H -2.178 -0.380 -0.567", "H -1.150 -2.328 -0.558", "H 0.135 -2.353 1.287", "H -0.778 -3.798 -0.205"]}, "run_times": ["search by a learned potential (OrbMol-v2) plus a model of solvation, 4 runs (10 to 23 atoms): 25 to 943 s each on 16 vCPUs (AMD EPYC, Intel Xeon).", "convergence of saddles, with the descents to their ends, by B3LYP-D4 in C-PCM water, in PySCF, 6 runs (23 atoms): 378 to 929 s each on 8 vCPUs (AMD EPYC, Intel Xeon).", "relaxation of the lowest candidates by B3LYP-D4 in C-PCM water, in PySCF, 5 runs (23 atoms): 31 to 362 s each on 8 vCPUs (AMD EPYC, Intel Xeon).", "vibrations by B3LYP-D4 in C-PCM water, in PySCF, 8 runs (14 to 23 atoms): 86 to 622 s each on 16 vCPUs (AMD EPYC).", "def2-TZVPD single points in PySCF, in four functionals in SMD water, and in ωB97M-V also in C-PCM and a vacuum, 15 runs (3 to 23 atoms): 18 to 748 s each on 4 vCPUs (AMD EPYC, Intel Xeon).", "relaxation of the lowest candidates by B3LYP-D4 in C-PCM water, in PySCF, 5 runs (3 to 14 atoms): 17 to 145 s each on 4 vCPUs (AMD EPYC).", "vibrations by B3LYP-D4 in C-PCM water, in PySCF, 4 runs (3 to 13 atoms): 7 to 368 s each on 4 vCPUs (AMD EPYC).", "search by a learned potential (OrbMol-v2) plus a model of solvation, 2 runs (3 to 4 atoms): 10 to 60 s each on 4 vCPUs (AMD EPYC)."]}